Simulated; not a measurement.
{"formula": "C15H17ClO", "space_group": "P2_1", "property": "refractive index and optical absorption", "method": {"name": "r²SCAN+rVV10 by independent particles, moved to HSE06's gap, without excitons, local fields, phonons or spin–orbit coupling", "program": "dft", "known_error": "In our tests on three crystals of molecules or rare-gas atoms the refractive index was 6 to 9% too high, partly because their relaxed cells are denser than the measured ones."}, "notes": ["Local fields, which are strong in a molecule or a molecular ion, would lower the index most along its bonds, and can halve the birefringence, though they hardly changed a carbonate's.", "The onsets rest on HSE06's gap, which is too narrow in such crystals, and leave out excitons, which lower a real edge and so take back much of that error, or reverse it. In our two tests, that gap lay 0.3 and 0.4 eV above the measured edge of absorption.", "Coordinates of k are in the reciprocal axes of the conventional cell.", "The remaining notes are on the crystal's structure and ground state.", "In a crystal of molecules, the gap in r²SCAN+rVV10 was typically 35 to 45% narrower than by G₀W₀ in our tests."], "structure": {"cell": {"a": 7.318, "b": 9.985, "c": 8.58, "beta": 100.9}, "sites": [["C", "2a", 0.0196, 0.003, 0.2811], ["C", "2a", 0.0313, 0.0877, 0.5617], ["C", "2a", 0.0532, 0.1229, 0.3952], ["C", "2a", 0.1234, 0.6476, 0.2255], ["C", "2a", 0.1436, 0.6222, 0.3826], ["C", "2a", 0.1815, 0.4549, 0.7627], ["C", "2a", 0.2113, 0.773, 0.0041], ["C", "2a", 0.2621, 0.685, 0.1327], ["C", "2a", 0.2669, 0.404, 0.623], ["C", "2a", 0.3201, 0.6351, 0.5033], ["C", "2a", 0.3362, 0.8097, 0.9086], ["C", "2a", 0.4038, 0.5, 0.5669], ["C", "2a", 0.4338, 0.163, 0.9377], ["C", "2a", 0.4421, 0.631, 0.16], ["C", "2a", 0.4871, 0.2531, 0.0609], ["H", "2a", -0.0185, 0.6443, 0.1589], ["H", "2a", 0.035, 0.707, 0.6534], ["H", "2a", 0.0688, 0.0316, 0.1728], ["H", "2a", 0.1087, 0.9204, 0.3345], ["H", "2a", 0.0714, 0.814, 0.9792], ["H", "2a", 0.1984, 0.1532, 0.4063], ["H", "2a", 0.1556, 0.378, 0.523], ["H", "2a", 0.1846, 0.3741, 0.8493], ["H", "2a", 0.2688, 0.5345, 0.8255], ["H", "2a", 0.2912, 0.6943, 0.6033], ["H", "2a", 0.2974, 0.1174, 0.9172], ["H", "2a", 0.2955, 0.8793, 0.8115], ["H", "2a", 0.3408, 0.3103, 0.6574], ["H", "2a", 0.4236, 0.6918, 0.4539], ["H", "2a", 0.4643, 0.4505, 0.4746], ["H", "2a", 0.4852, 0.5601, 0.2551], ["H", "2a", 0.4805, 0.0199, 0.3343], ["O", "2a", 0.1607, 0.032, 0.6498], ["Cl", "2a", 0.3287, 0.2941, 0.1809]], "relaxed_in": "r²SCAN+rVV10", "starting_structure": "a measured one from the Crystallography Open Database"}, "values": {"refractive_index_at_long_wavelengths": 1.77, "electronic_permittivity": 3.13, "refractive_index_at_589_nm": 1.83, "refractive_index_at_589_nm_by_polarisation": {"along b": 1.66, "at 45° from a": 1.74, "at 35° from c": 2.06}, "birefringence_at_long_wavelengths": 0.315, "birefringence_at_589_nm": 0.402, "abbe_number": 15, "onset_of_direct_absorption_at_1_per_μm_eV": 3.77, "onset_above_band_gap_eV": 0.0, "onset_of_direct_absorption_at_10_per_μm_eV": 3.81, "direct_absorption_at_589_nm_per_μm": 0, "efficiency_of_an_ideal_solar_cell_0.5_μm_thick_by_direct_absorption_percent": 0.3}, "ground_state": {"method": "r²SCAN+rVV10", "program": "dft", "energy_above_hull_meV_per_atom": 156, "magnetic_order": "none"}, "notes_on_the_results": {"notes": ["Every transition is moved up by 0.83 eV, which makes the least direct gap 3.77 eV, as in HSE06. That is also its band gap.", "The transition across r²SCAN+rVV10's least direct gap, at the zone-boundary point k = (0.5, 0, −0.5), is weak: its Kane energy 2|p|²/m is 0.11 eV, as a mean over polarisations. The first transition at that point whose mean Kane energy is 1 eV or more lies 0.07 eV higher. But absorption is strong just above that gap, so the transition across the least direct gap doesn't describe the edge.", "Some polarisation reaches 1 per μm at 3.77 eV, and at 3.93 eV all of them do, a spread of 0.16 eV. The first polarisation lies along b and the last at 43° from a, 90° apart.", "Up to 11 eV, the mean ε₂, smoothed by 0.1 eV, has 5 peaks, of which the lowest in energy and the most prominent are 5.6 at 3.9 eV, 1.2 at 5.2 eV, 1.0 at 5.6 eV and 1.9 at 6.2 eV.", "The remaining notes are on the crystal's structure and ground state.", "Its volume ends 7% smaller than in the measured structure from which it began. The calculation leaves out thermal and zero-point expansion."]}, "run_times": {"this_property": ["HSE06 single point with band energies (68 atoms, 20 k-points, bands at 6 k-points): 77 s on 32 vCPUs (Intel Xeon).", "r²SCAN+rVV10 single point with independent-particle optics (68 atoms, 36 k-points, 245 bands, k·p interpolation between the k-points): 59 s on 16 vCPUs (AMD EPYC).", "r²SCAN+rVV10 single point with independent-particle optics (68 atoms, 36 k-points, 1 k-point for the optics, 93 empty bands): 53 s on 16 vCPUs (Intel Xeon).", "Together these used 71 vCPU-minutes."]}}